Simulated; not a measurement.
{"formula": "Li6CrO5Br", "space_group": "I-4m2", "property": "orbital make-up of the electronic states", "method": {"name": "r²SCAN+U (U = 1 eV on Cr), with Löwdin's projections of the states", "program": "our DFT code", "known_error": "In our tests on eleven compounds of Cr to Ni, VASP's U, which acts on other orbitals than our DFT code's, gave the d states 1 to 9 points more of the valence edge, in one made the lowest empty state another band's, and moved the d states' centre up by up to 0.4 eV and the anion's p down by up to 0.6 in the five where those were compared, while another choice of orbitals often changes a share by 10 to 60% of itself."}, "notes": ["Our DFT code projects the states on free atoms' orbitals, made orthogonal by Löwdin's method, and our own script averages over energy, so counts and shares are approximate.", "A shell's centre is the mean energy of the middle 80% of its filled states, over all its element's atoms, and its marks are the means around their 10% and 90% points. Its count includes its share of the bonds, so a formally empty shell has one too.", "What a shell has below the lowest energy that is counted, as in the 2s bands of N, O and F, is left out, so its count can be short.", "Energies are from the valence-band top, and states are counted down to −12 eV. A shell may have gaps between its marks, so its centre is a mean and needn't be a level. Weight in a distant band can pull a mark far out, and the centre too.", "The U lowers the filled states of the shell that it acts on and raises the empty ones, so these figures depend on its size.", "The shares of the highest filled and the lowest empty state are means over any states that are degenerate with them. Those within 0.3 eV can differ, since a flatter band nearby can outweigh that state.", "The rest of the states lies in shells that aren't named, such as most elements' outer s, or in no orbital, as between the atoms. Most metals' empty p shells aren't projected on, so their neighbours' counts and shares take in part of that weight.", "These states are calculated without spin–orbit coupling, which would split Br 4p.", "The remaining notes are on the crystal's structure and ground state.", "r²SCAN+U can choose the wrong magnetic order, or give one to a crystal that really has none.", "With a U, an order of the d orbitals can distort a crystal far more than it really does."], "caution": "The crystal's structure or ground state is in some doubt; see the notes after the results.", "structure": {"cell": {"a": 5.96, "c": 8.413}, "sites": [["Li", "4e", 0, 0, 0.2349], ["Li", "8g", 0.2317, 0.2317, 0], ["Cr", "2c", 0, 0.5, 0.25], ["Br", "2d", 0, 0.5, 0.75], ["O", "2a", 0, 0, 0], ["O", "8i", 0.2706, 0, 0.6308]], "relaxed_in": "r²SCAN+U (U = 1 eV on Cr)", "starting_structure": "a calculated one, made by putting other elements into a structure from the Materials Project or the Crystallography Open Database and relaxing it with the learned potential PET-OMat"}, "values": {"filled_shells": {"Cr 3d": {"electrons_per_atom": 4.0, "centre_eV": -5.07, "lower_mark_eV": -5.9, "upper_mark_eV": -1.2}, "Br 4p": {"electrons_per_atom": 5.6, "centre_eV": -2.76, "lower_mark_eV": -3.9, "upper_mark_eV": -1.8}, "O 2p": {"electrons_per_atom": 5.1, "centre_eV": -3.59, "lower_mark_eV": -5.5, "upper_mark_eV": -1.7}}, "shares_within_0.3_eV_of_the_valence_band_top_percent": {"Cr 3d": 47, "O 2p": 45, "Br 4p": 2, "the rest": 6}, "shares_within_0.3_eV_of_the_conduction_band_bottom_percent": {"Cr 3d": 56, "O 2p": 36, "Br 4p": 1, "the rest": 7}, "shares_of_the_highest_filled_state_percent": {"O 2p": 47, "Cr 3d": 46, "Br 4p": 3, "the rest": 5}, "shares_of_the_lowest_empty_state_percent": {"Cr 3d": 57, "O 2p": 32, "the rest": 11}, "other_spins_edge_below_the_valence_band_top_eV": 1.57, "other_spins_edge_above_the_conduction_band_bottom_eV": 0.88, "top_and_bottom_have_opposite_spins": false}, "ground_state": {"method": "r²SCAN+U", "program": "our DFT code", "energy_above_hull_meV_per_atom": 7, "magnetic_order": "ferromagnetic", "kind_of_order_is_decided_in_this_method": false}, "notes_on_the_results": {"notes": ["The remaining notes are on the crystal's structure and ground state.", "The crystal's structure is within 0.1 Å of space group F-43m.", "The crystal's relaxation began in space group F-43m with 13 atoms in the primitive cell, and didn't keep that symmetry.", "The magnetic order is undecided, since the lowest states are too close to rank with confidence.", "The gap depends on the order: in r²SCAN+U and on the same k-points, another state, with opposed spins and no net moment, has a gap that is 0.08 eV wider.", "The electrons with a U may settle in several states, and this is the lowest that a search found in this cell.", "In our tests on oxides of tetravalent or pentavalent Cr, so narrow a gap in r²SCAN with a U was typically a quarter of HSE06's. So it may be several times too narrow, though the only one that we could set against measurement was too wide."]}, "run_times": {"this_property": ["Our DFT code, r²SCAN+U single point with density of states (13 atoms, 7×7×7 k-mesh, 13×13×13 k-mesh for the density of states, spin-polarised): 57 s on 16 vCPUs (Intel Xeon)."]}}